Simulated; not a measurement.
{"formula": "AgAu2Zn8", "space_group": "Immm", "property": "Mössbauer parameters", "of": {"nucleus": "197Au"}, "method": {"name": "r²SCAN", "program": "dft", "known_error": "Those of linear gold(I) were 11 to 38% too small, and those of square-planar gold(III) up to 1.9 mm/s off, most of all where the measured one is near zero."}, "notes": ["Spin–orbit coupling is left out, which can move the gradients at and beside Au. In our tests it moved some heavy elements' by next to nothing, and Bi's in Bi₂Se₃ by over half.", "The line was fitted to shifts from −1.47 to +2.45 mm/s, so one outside that range may be further off."], "structure": {"cell": {"a": 4.159, "b": 7.366, "c": 11.169}, "sites": [["Ag", "2a", 0, 0, 0], ["Au", "4i", 0, 0, 0.3057], ["Zn", "4h", 0, 0.2086, 0.5], ["Zn", "4j", 0.5, 0, 0.1525], ["Zn", "8l", 0, 0.2849, 0.1504]], "relaxed_in": "r²SCAN", "starting_structure": "a calculated one from the Alexandria database"}, "values": {"sites": {"Au": {"isomer_shift_mm_per_s": null, "quadrupole_splitting_mm_per_s": 0.62, "Vzz_1e21_V_per_m2": 5.77, "asymmetry": 0.23, "Vzz_axis": "along c"}}}, "ground_state": {"method": "r²SCAN", "program": "dft", "energy_above_hull_meV_per_atom": 35, "magnetic_order": "none"}, "notes_on_the_results": {"notes": ["The parameters are for atoms at rest. Velocities are for the γ ray of 77.3 keV. The splitting has the sign of eQVzz, for the ground level's tabulated quadrupole moment Q of +547 mb (Stone, IAEA, INDC(NDS)-0833, 2021).", "At Au the isomer shift comes out as +3.41 mm/s.", "At Au, a coarser mesh of k-points changes the quadrupole splitting by 0.08 mm/s.", "By Löwdin's projections in the DFT code, Au's d orbitals hold 9.76 electrons, and dxy + dx²−y² − (dxz + dyz)/2 − dz² is −0.01, with z along the axis of Vzz. These counts move charge from anions to cations, so they compare only between sites with like neighbours, and to about 0.03 electron. A positive imbalance makes Vzz more positive, but uneven p orbitals, which aren't counted, often outweigh it.", "The isomer shift is against a source in Pt, from the density at the nucleus by a straight line that is fitted to the measured shifts of 12 sites. It misses those by nearly a fifth of their range, so the shift isn't given as a value."]}, "run_times": {"this_property": ["r²SCAN single point with electric field gradients (11 atoms, 1,080 k-points): 91 s on 4 vCPUs (Intel Xeon).", "r²SCAN single point with electric field gradients on a coarser k-mesh as a check (11 atoms, 540 k-points): 35 s on 4 vCPUs (Intel Xeon).", "r²SCAN single point (11 atoms, 540 k-points): 35 s on 4 vCPUs (AMD EPYC).", "Together these used 11 vCPU-minutes."]}}